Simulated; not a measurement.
{"formula": "MgPt6Ga8", "space_group": "R-3", "property": "orbital make-up of the electronic states", "method": {"name": "r²SCAN, with Löwdin's projections of the states", "program": "our DFT code", "known_error": "In our tests on 61 crystals, our DFT code and VASP agreed within 0.05 eV on a centre and 1 point on a share nine times in ten, but another choice of orbitals often changes a share by 10 to 60% of itself, and typically moves a centre by 0.1 eV, or by 0.3 for an early metal's d and 0.7 for a metal's p."}, "notes": ["Our DFT code projects the states on free atoms' orbitals, made orthogonal by Löwdin's method, and our own script averages over energy, so counts and shares are approximate.", "A shell's centre is the mean energy of the middle 80% of its filled states, over all its element's atoms, and its marks are the means around their 10% and 90% points. Its count includes its share of the bonds, so a formally empty shell has one too.", "Energies are from the Fermi level, and states are counted down to −12 eV, or −17 for Ga 4s and Ga 4p. A shell may have gaps between its marks, so its centre is a mean and needn't be a level. Weight in a distant band can pull a mark far out, and the centre too.", "Densities of states are of both spins, and are converged to about 5%, except beside narrow peaks and in dips. Those at the Fermi level are averaged over about 0.1 eV, so beside a steep edge they take in its tail.", "The rest of the states lies in shells that aren't named, such as most elements' outer s, or in no orbital, as between the atoms. Most metals' empty p shells aren't projected on, so their neighbours' counts and shares take in part of that weight.", "These states are calculated without spin–orbit coupling, which would split Pt 5d."], "values": {"filled_shells": {"Pt 5d": {"electrons_per_atom": 9.0, "centre_eV": -3.94, "lower_mark_eV": -6.1, "upper_mark_eV": -2.1}, "Ga 4s": {"electrons_per_atom": 1.1, "centre_eV": -7.24, "lower_mark_eV": -10.1, "upper_mark_eV": -2.1}, "Ga 4p": {"electrons_per_atom": 2.1, "centre_eV": -4.22, "lower_mark_eV": -8.6, "upper_mark_eV": -0.8}}, "states_at_the_fermi_level_per_eV_per_atom": 0.21, "mean_states_per_eV_per_atom_in_ranges_from_the_fermi_level": {"−1.5 to 0 eV": 0.35, "−0.3 to 0 eV": 0.25, "0 to 0.3 eV": 0.19, "0 to 1.5 eV": 0.2}, "shares_at_the_fermi_level_percent": {"Ga 4p": 47, "Pt 5d": 27, "Ga 4s": 13, "the rest": 13}, "states_at_the_fermi_level_per_eV_per_atom_of_its_element": {"Pt 5d": 0.14, "Ga 4s": 0.048, "Ga 4p": 0.18}}, "structure": {"cell": {"a": 7.407, "c": 15.614}, "sites": [["Mg", "3a", 0, 0, 0], ["Pt", "18f", 0.0012, 0.3429, 0.9439], ["Ga", "6c", 0, 0, 0.3331], ["Ga", "18f", 0.0035, 0.3214, 0.1175]], "relaxed_in": "r²SCAN", "starting_structure": "a calculated one from the Alexandria database"}, "ground_state": {"method": "r²SCAN", "program": "our DFT code", "energy_above_hull_meV_per_atom": 0, "magnetic_order": "none"}, "notes_on_the_results": {"notes": ["Within 1.5 eV of the Fermi level the density of states, per eV and atom and averaged over about 0.1 eV, is highest (0.46) at −1.05 eV. Within 1.5 eV of the Fermi level it is lowest (0.17) at +0.35 eV."]}, "run_times": {"this_property": ["Our DFT code, r²SCAN single point with density of states (15 atoms, 6×6×6 k-mesh, 11×11×11 k-mesh for the density of states): 40 s on 16 vCPUs (AMD EPYC)."]}}